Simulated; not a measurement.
{"formula": "SrMgCoF6", "space_group": "P-31c", "property": "effective masses", "method": {"name": "r²SCAN+U without spin–orbit coupling or phonons, as the bare bands' conductivity masses, averaged over each edge's carriers at 300 K", "program": "The DFT code and BoltzTraP2 26.3.1"}, "notes": ["A carrier's mass is the harmonic mean over directions.", "The distance to the next band is the least at one k-point, among the states within 0.1 eV of the edge.", "A density-of-states mass is that of one band with both spins which would hold as many carriers.", "The moments are held in their order, which a real crystal may have lost at 300 K. Another order, even of nearly the same energy, can halve or double a heavy mass.", "Values are capped at 50 mₑ. A heavier mass is only rough, and the interpolation's noise can make it far too light.", "These masses can depend strongly on the U, and with the same U two codes differed by a quarter in one of our tests. Real carriers in such a crystal may hop as small polarons, which are left out.", "The remaining notes are on the crystal's structure and ground state.", "In our tests on five chlorides and bromides, the gap in r²SCAN with a U was up to 1.5 eV too narrow. We have tested no fluoride, whose gap may be several eV too narrow.", "r²SCAN+U can choose the wrong magnetic order, or give one to a crystal that really has none."], "caution": "Some of these results are doubtful; see the notes after them.", "values": {"electron_mass_mₑ": "over 50", "electron_masses_by_direction_mₑ": {"in the ab plane": "over 50", "along c": "over 50"}, "electron_density_of_states_mass_mₑ": 30, "effective_density_of_conduction_states_at_300_K_per_cm3": 4.2e+21, "conduction_bottom_at": "Γ", "distance_to_the_next_conduction_band_of_its_spin_eV": 0.0, "distance_to_the_conduction_bottom_of_the_other_spin_eV": 0.77, "hole_mass_mₑ": "over 50", "hole_masses_by_direction_mₑ": {"in the ab plane": "over 50", "along c": "over 50"}, "hole_density_of_states_mass_mₑ": 28, "effective_density_of_valence_states_at_300_K_per_cm3": 3.8e+21, "valence_top_at": "M", "distance_to_the_next_valence_band_of_its_spin_eV": 0.0, "distance_to_the_valence_top_of_the_other_spin_eV": 0.89}, "structure": {"cell": {"a": 5.3, "c": 10.347}, "sites": [["Sr", "2b", 0, 0, 0], ["Mg", "2c", "1/3", "2/3", 0.25], ["Co", "2d", "2/3", "1/3", 0.25], ["F", "12i", 0.0083, 0.3667, 0.1446]], "relaxed_in": "r²SCAN+U (U = 2.3 eV on Co)", "starting_structure": "a calculated one from the Alexandria database"}, "ground_state": {"method": "r²SCAN+U", "program": "dft", "energy_above_hull_meV_per_atom": 25, "magnetic_order": "ferromagnetic", "kind_of_order_is_decided_in_this_method": false}, "notes_on_the_results": {"notes": ["Electrons, whose edge lies at Γ: 730 mₑ in the ab plane and 550 along c, with a harmonic mean of 650. Their density-of-states mass, that of one band with both spins which would hold as many carriers as all their valleys do, is 30.3 mₑ. At the edge's own wavevector, the next band of its spin lies 0.01 eV higher. Among the states within 0.1 eV of the edge, that vertical distance falls to zero. The other spin's edge lies about 0.77 eV higher.", "Holes, whose edge lies at M: 110 mₑ in the ab plane and 120 along c, with a harmonic mean of 110. Their density-of-states mass, that of one band with both spins which would hold as many carriers as all their valleys do, is 28.4 mₑ. At the edge's own wavevector, the next band of its spin lies 0.03 eV lower. Among the states within 0.1 eV of the edge, that vertical distance falls to zero. The other spin's edge lies about 0.89 eV lower.", "The interpolation failed our checks on a uniform k-mesh of 256 points, so these masses are from one of 600, with any finer points near the band edges.", "The remaining notes are on the crystal's structure and ground state.", "The magnetic order is undecided, since the lowest states are too close to rank with confidence."], "on_the_method": {"known_error": "We have no test on magnets or on bands as narrow as its electrons' and holes', whose masses depend strongly on the functional and the U, and whose real carriers often hop as small polarons."}}, "run_times": {"this_property": ["r²SCAN+U single point with band energies, 8 runs (18 atoms, 196 k-points, spin-polarised): from 14 s (bands at 40 k-points) to 62 s (bands at 320 k-points) on 16 vCPUs (AMD EPYC), summing to 4.8 min.", "BoltzTraP2, band interpolation and Boltzmann transport, 2 runs (18 atoms, 6 bands): 4 s (35 irreducible k-points) and 5 s (137 irreducible k-points) on 4 vCPUs (Intel Xeon).", "Together these used 78 vCPU-minutes."]}}